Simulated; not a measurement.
{"formula": "Pt2CuZn", "space_group": "I4/mmm", "property": "surface energy and work function", "of": {"face": "(1 0 1)", "terminations": ["half a plane of Pt, with Zn at 0.86 Å beneath it as cut", "half a plane of Pt, with Cu at 0.86 Å beneath it as cut"]}, "method": {"name": "r²SCAN on a slab", "program": "dft", "known_error": "In our r²SCAN tests, work functions were 0.2 eV too low on average and up to 0.7 (37 faces of 16 crystals), and five elements' mean surface energies within 21% of measurement; compounds' are untested."}, "notes": ["The surface stress is rough: in our test on one face of a metal, it went from 0.8 to 1.9 N/m with the mesh and the thickness.", "The cut leaves half of one plane on each side, and a face that ends in a whole plane can have very different values.", "The cut breaks 18.8 Pt–Cu (2.64 Å), 18.8 Pt–Zn (2.64 Å), 12.5 Cu–Zn (2.81 Å) and 12.5 Pt–Pt (2.81 Å) bonds per nm², for the two new faces together.", "The slab's two sides differ, so its energy and stress are their means, and any pair of numbers is in the order of the terminations.", "The slab is bare and stoichiometric. A learned potential (PET-OMat) chose its cut and starting positions, from which r²SCAN relaxed it, with its middle held. A reconstruction may have been missed, and no other thickness was tried.", "The values leave out spin–orbit coupling."], "values": {"mean_surface_energy_J_per_m2": 2.03, "work_function_eV": [4.79, 4.98], "mean_tensile_surface_stress_averaged_over_directions_N_per_m": 1.8, "outer_atoms_move_out_from_slab_middle_A": [{"Pt": -0.23}, {"Pt": -0.28}]}, "structure": {"cell": {"a": 3.978, "c": 6.972}, "sites": [["Pt", "4d", 0, 0.5, 0.25], ["Cu", "2a", 0, 0, 0], ["Zn", "2b", 0, 0, 0.5]], "relaxed_in": "r²SCAN", "starting_structure": "a calculated one from the Alexandria database", "slab": {"atoms": 40, "thickness_A": 17.3, "surface_cell": {"a": 4.48, "b": 7.19, "gamma": 97.6}}}, "ground_state": {"method": "r²SCAN", "program": "dft", "energy_above_hull_meV_per_atom": 0, "magnetic_order": "none"}, "notes_on_the_results": {"notes": ["Another cut of this face gives 2.04 J/m², as the mean of its two sides.", "Another cut of this face gives 2.0 J/m²."]}, "run_times": {"this_property": ["The learned potential PET-OMat, first guess at the structure, which DFT may not use (4 atoms): 7 s on 4 vCPUs (Intel Xeon).", "The learned potential PET-OMat, screening and relaxations of candidate slabs, 3 runs (at most 112 atoms): from 28 s (1 face) to 2.1 min (13 faces) on 16 vCPUs, summing to 3.0 min.", "r²SCAN relaxation in a fixed cell, 6 runs (cell with vacuum, 4 steps): from 30 s (20 atoms, 100 k-points) to 3.8 min (40 atoms, 54 k-points) on 16 vCPUs, summing to 7.5 min.", "r²SCAN single point, 8 runs: from 23 s (8 atoms, 1,900 k-points) to 3.0 min (40 atoms, 104 k-points, cell with vacuum) on 16 vCPUs, summing to 9.1 min.", "r²SCAN single point, 3 runs (4 atoms): from 38 s (3,900 k-points) to 69 s (3,724 k-points) on 4 vCPUs (AMD EPYC), summing to 2.5 min.", "Together these used 5.4 vCPU-hours.", "These runs were for 6 cuts of its faces together."]}}